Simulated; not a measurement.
{"formula": "Ti5NbN6", "space_group": "C2/m", "property": "relaxed structure and formation energy", "method": {"name": "r²SCAN", "program": "dft", "known_error": "On compounds other than oxides and halides in our tests, it missed measured formation enthalpies by 0.06 eV per atom and volumes by 1.6% on average. Its competing phases and elements may have used any of our builds. Put on one zero, their energies agreed within 0.13 meV per atom in nine of ten, but about one magnetic run in fifty ended in another state."}, "notes": ["A learned potential took the relaxation's first steps, and DFT finished it. No distortion of lower symmetry was looked for, except any that an order of spins or orbitals brings, so the crystal may be unstable against one.", "The hull is built from a list of measured and predicted phases of these elements, in the same method. Most of those were relaxed by a learned potential and then loosely by DFT, which in a few left the potential's cell as it was.", "In our tests the cohesive energies of 22 transition metals missed by 0.4 eV per atom on average, and a compound carries its elements' errors in proportion.", "The states at the Fermi level are averaged over about 0.1 eV.", "A label such as Ti1 counts that element's sites, in the structure's order.", "The formation energy is relative to ω-Ti (lower in r²SCAN than its usual form), bcc Nb and N₂ molecules.", "Our list of phases has no other structure of this formula, so none was compared."], "values": {"formation_energy_eV_per_atom": -1.809, "energy_above_hull_meV_per_atom": 33, "cohesive_energy_eV_per_atom": 6.69, "band_gap_eV": 0.0, "states_at_fermi_level_per_eV_per_atom": 0.43, "unenhanced_sommerfeld_coefficient_mJ_per_K2_per_mol_of_atoms": 1.02, "density_g_per_cm3": 5.94, "volume_Å3_per_atom": 9.7, "magnetic_order": "none", "dimensions_of_bonding": 3, "is_polar": false, "nearest_neighbours_Å": {"Ti–N": 2.08, "Nb–N": 2.18}, "neighbours": {"Ti1": "6 N (2 at 2.08 and 4 at 2.14 Å), 10 Ti (6 at 3.01 and 4 at 3.02 Å) and 2 Nb at 3.02 Å [TiN₆ octahedron]", "Ti2": "6 N (2 at 2.09 and 4 at 2.14 Å), 10 Ti (3 at 3.01 and 7 at 3.02 Å) and 2 Nb at 3.02 Å [TiN₆ octahedron]", "Ti3": "6 N at 2.13 Å, 9 Ti at 2.99 to 3.03 Å and 3 Nb (2 at 3.01 and 1 at 3.03 Å) [TiN₆ octahedron]", "Nb": "6 N at 2.18 Å and 12 Ti (4 at 3.01, 6 at 3.02 and 2 at 3.03 Å) [NbN₆ octahedron]", "N1": "5 Ti (1 at 2.08, 2 at 2.13 and 2 at 2.14 Å) and 1 Nb at 2.18 Å", "N2": "5 Ti (1 at 2.09, 2 at 2.13 and 2 at 2.14 Å) and 1 Nb at 2.18 Å"}, "lowest_mixture_of_other_formulas": [{"formula": "TiN", "space_group": "Fm-3m", "share_of_atoms": 0.833, "formation_energy_eV_per_atom": -1.943, "structure_is_from": "the Materials Project"}, {"formula": "NbN", "space_group": "P-62m", "share_of_atoms": 0.167, "formation_energy_eV_per_atom": -1.338, "structure_is_by_analogy": true}], "energy_above_that_mixture_meV_per_atom": 33}, "structure": {"cell": {"a": 5.223, "b": 9.05, "c": 5.221, "beta": 109.43}, "sites": [["Ti", "2a", 0, 0, 0], ["Ti", "4g", 0, 0.3329, 0], ["Ti", "4h", 0, 0.1652, 0.5], ["Nb", "2d", 0, 0.5, 0.5], ["N", "4i", 0.2444, 0, 0.7561], ["N", "8j", 0.2451, 0.1706, 0.2465]], "relaxed_in": "r²SCAN", "before_relaxation": {"source": "a calculated one from the Alexandria database", "space_group": "C2/m", "cell": {"a": 5.25, "b": 9.099, "c": 5.256, "beta": 109.55}, "sites": [["Ti", "2a", 0, 0, 0], ["Ti", "4g", 0, 0.3331, 0], ["Ti", "4h", 0, 0.1654, 0.5], ["Nb", "2d", 0, 0.5, 0.5], ["N", "4i", 0.2436, 0, 0.7564], ["N", "8j", 0.2443, 0.1709, 0.2457]]}}, "notes_on_the_results": {"notes": ["Through their 6 N, Ti1 and Ti2 each share edges with 10 Ti and 2 Nb, and corners with 4 Ti (Ti–N–Ti 177 to 178°) and 2 Nb. Through its 6 N, Ti3 shares edges with 9 Ti and 3 Nb, and corners with 6 Ti (Ti–N–Ti 177 to 178°). Through its 6 N, Nb shares edges with 12 Ti, and corners with 6 Ti.", "The relaxed crystal is itself among the listed phases, one from Alexandria.", "No lower state came from starting with parallel spins."]}, "run_times": {"relaxation_and_ground_state": ["The learned potential PET-MAD, first guess at the structure, which DFT may not use (12 atoms): 10 s on 4 vCPUs (AMD EPYC).", "r²SCAN single point, 2 runs (12 atoms): 14 s (100 k-points, spin-polarised) and 16 s (288 k-points, light settings) on 4 vCPUs.", "r²SCAN single point, 3 runs (12 atoms): from 8 s (288 k-points, spin-polarised, light settings) to 18 s (900 k-points) on 16 vCPUs (AMD EPYC), summing to 35 s.", "r²SCAN relaxation, 2 runs (12 atoms): 6 s (288 k-points, 5 steps) and 18 s (900 k-points, 4 steps) on 16 vCPUs (AMD EPYC).", "r²SCAN single point with band energies (12 atoms, 448 k-points, bands at 583 k-points): 13 s on 16 vCPUs (AMD EPYC).", "Together these used 22 vCPU-minutes."]}}